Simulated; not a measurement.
{"formula": "NiZr2N2", "space_group": "I4/mmm", "property": "band gap", "method": {"name": "HSE06, without phonons or spin–orbit coupling", "program": "dft", "known_error": "In our tests HSE06 closed several narrow gaps, of up to 0.3 eV, and an optical one of 0.75 eV. A zero can also be false where the real crystal has a lower symmetry."}, "notes": ["The calculation keeps the crystal's symmetry, so it could miss a gap that needs orbitals or charges to order, or atoms to pair."], "values": {"band_gap_eV": 0.0}, "structure": {"cell": {"a": 3.206, "c": 11.741}, "sites": [["Ni", "2a", 0, 0, 0], ["Zr", "4e", 0, 0, 0.3539], ["N", "4e", 0, 0, 0.1628]], "relaxed_in": "r²SCAN", "starting_structure": "a calculated one, made by putting other elements into a structure from the Materials Project or the Crystallography Open Database and relaxing it with the learned potential PET-OMat"}, "ground_state": {"method": "r²SCAN", "program": "dft", "energy_above_hull_meV_per_atom": 2, "band_gap_eV": 0.0, "magnetic_order": "none"}, "run_times": {"this_property": ["HSE06 single point with band energies (5 atoms, 243 k-points, bands at 8 k-points): 12 s on 16 vCPUs (AMD EPYC).", "HSE06 single point (5 atoms, 243 k-points): 9 s on 16 vCPUs (AMD EPYC).", "Together these used 5.6 vCPU-minutes."]}}